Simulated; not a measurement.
{"formula": "ZrCoSn", "space_group": "P-62m", "property": "surface energy and work function", "of": {"face": "(1 0 -1 0)", "terminations": ["ZrCoSn, with Sn at 1.63 Å beneath it as cut", "Sn, with Co at 0.43 Å beneath it as cut"]}, "method": {"name": "r²SCAN on a slab", "program": "dft", "known_error": "In our r²SCAN tests on four faces of Fe and Ni, work functions were 0.25 to 1.0 eV too low, and Fe's mean surface energy matched measurement; other magnets' are untested."}, "notes": ["Those differ slightly, which adds to the error of any difference between the runs, and can by itself fail a check.", "The slab was started in the crystal's magnetic order, and no other was tried at the face.", "The surface stress is rough: in our test on one face of a metal, it went from 0.8 to 1.9 N/m with the mesh and the thickness.", "The moments are sizes, for each element's outermost atoms, however deep those lie. Each is within a sphere whose radius is about 0.4 of its atom's shortest bond, so a change in that bond at the face changes the value by that alone.", "The slab's two sides differ, so its energy and stress are their means, and any pair of numbers is in the order of the terminations.", "The slab is bare and stoichiometric. A learned potential (PET-OMat) chose its cut and starting positions, from which r²SCAN relaxed it, with its middle held. A reconstruction may have been missed, and no other thickness was tried.", "The values leave out spin–orbit coupling.", "The remaining notes are on the crystal's structure and ground state.", "r²SCAN puts the magnetic metals Cr, Fe and Co too low in energy beside many of their compounds, so one that has been made can seem unstable, most of all where that element is among its competing phases.", "r²SCAN can give a metal moments that are too large, or that the real one lacks, and can choose the wrong order."], "values": {"mean_surface_energy_J_per_m2": 1.76, "work_function_eV": [4.13, 4.44], "mean_tensile_surface_stress_averaged_over_directions_N_per_m": 2.0, "outer_atoms_move_out_from_slab_middle_A": [{"Zr": -0.28, "Co": -0.24, "Sn": 0.3}, {"Sn": 0.13}], "moment_within_spheres_of_topmost_atoms_μB": [{"Co": 0.21}, {"Co": 1.63}], "their_moment_within_spheres_in_the_crystal_μB": [{"Co": 0.0}, {"Co": 1.33}]}, "structure": {"cell": {"a": 7.137, "c": 3.598}, "sites": [["Zr", "3f", 0.3945, 0, 0], ["Co", "1a", 0, 0, 0], ["Co", "2d", "1/3", "2/3", 0.5], ["Sn", "3g", 0.736, 0, 0.5]], "relaxed_in": "r²SCAN", "starting_structure": "a measured one from the Crystallography Open Database", "slab": {"atoms": 18, "thickness_A": 12.4, "surface_cell": {"a": 3.6, "b": 7.14, "gamma": 90.0}}}, "ground_state": {"method": "r²SCAN", "program": "dft", "energy_above_hull_meV_per_atom": 20, "magnetic_order": "antiferromagnetic"}, "notes_on_the_results": {"notes": ["The cut breaks 15.6 Zr–Sn (3.07 Å), 11.7 Co–Sn (2.61 to 2.66 Å) and 11.7 Zr–Co (2.82 to 2.84 Å) bonds per nm², for the two new faces together.", "Another cut of this face gives 1.81 J/m²."]}, "run_times": {"this_property": ["The learned potential PET-OMat, first guess at the structure, which DFT may not use (9 atoms): 10 s on 4 vCPUs (Intel Xeon).", "The learned potential PET-OMat, screening and relaxations of candidate slabs, 3 runs (at most 96 atoms): from 32 s (1 face) to 4.0 min (11 faces) on 16 vCPUs (AMD EPYC), summing to 5.3 min.", "r²SCAN relaxation in a fixed cell (45 atoms, 25 k-points, spin-polarised, cell with vacuum, 7 steps): 1.9 h on 16 vCPUs (AMD EPYC).", "r²SCAN relaxation in a fixed cell (36 atoms, 33 k-points, spin-polarised, cell with vacuum, 7 steps): 1.9 h on 32 vCPUs (AMD EPYC).", "r²SCAN single point, 7 runs (spin-polarised): from 38 s (9 atoms, 1,216 k-points) to 30 min (45 atoms, 49 k-points, cell with vacuum) on 16 vCPUs (AMD EPYC), summing to 44 min.", "r²SCAN relaxation in a fixed cell, 2 runs (spin-polarised, cell with vacuum): 2.1 min (27 atoms, 36 k-points, 7 steps) and 2.6 min (18 atoms, 66 k-points, 6 steps) on 16 vCPUs (AMD EPYC).", "r²SCAN single point, with its SCF unconverged (18 atoms, 128 k-points, spin-polarised, cell with vacuum): 21 min on 16 vCPUs (AMD EPYC).", "r²SCAN single point (18 atoms, 128 k-points, spin-polarised, cell with vacuum): 14 min on 32 vCPUs (AMD EPYC).", "r²SCAN relaxation in a fixed cell, with its SCF unconverged (36 atoms, 33 k-points, spin-polarised, cell with vacuum, 2 steps): 48 min on 16 vCPUs (AMD EPYC).", "Together these used 130 vCPU-hours.", "These runs were for 4 cuts of its faces together."]}}